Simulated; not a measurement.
{"formula": "BeO", "space_group": "P6_3mc", "property": "the elastic constants, and the bulk, shear and Young's moduli", "method": {"name": "small strains, starting from the crystal as relaxed in r²SCAN", "program": "our DFT code", "run_in": "r²SCAN", "as_run": ["Our DFT code strained the relaxed crystal, in r²SCAN."], "in_general": "The cell is strained slightly along each independent direction, its atoms are relaxed, and the elastic constants are read from the stresses, in the ground state's own method and magnetic order. The moduli are Hill's means for a dense polycrystal at 0 K. They say how a perfect crystal gives at first, and nothing of when it yields or breaks. Our DFT code, VASP or ABINIT gives the forces and stresses, and our own scripts fit the constants to them. Outside our DFT code they also relax the atoms, and they correct VASP's stress for its cutoff."}, "notes": ["Our DFT code strained the relaxed crystal, in r²SCAN."], "structure": {"cell": {"a": 2.69, "c": 4.37}, "sites": [["Be", "2b", "1/3", "2/3", 0], ["O", "2b", "1/3", "2/3", 0.3777]], "relaxed_in": "r²SCAN", "starting_structure": "a measured one from the Crystallography Open Database"}, "values": {"bulk_modulus_in_GPa": 225, "shear_modulus_in_GPa": 167, "Young's_modulus_in_GPa": 402}, "notes_on_the_results": {"notes": ["Elastic constants in GPa (atoms relaxed under strains of about 1%, x along a and y in the plane of a and b): C₁₁ = 463, C₁₂ = 126, C₁₃ = 87.6, C₃₃ = 502, C₄₄ = 149.", "A polycrystal, by Hill's mean: bulk modulus 225 GPa, shear modulus 167 GPa, Young's modulus 402 GPa, Poisson's ratio 0.20."]}, "run_times": {"this_calculation": ["Our DFT code, r²SCAN relaxation in a fixed cell for the elastic constants, 4 runs (4 atoms, 847 k-points): from 3 s (3 steps) to 11 s (4 steps) on 4 vCPUs (Intel Xeon), summing to 29 s."]}}